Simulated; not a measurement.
{"formula": "CaFeCoGe2", "space_group": "I-4m2", "property": "relaxed structure and formation energy", "method": {"name": "r²SCAN", "program": "dft", "known_error": "On magnetic metals in our tests, it missed measured formation enthalpies by 0.08 eV per atom and volumes by 2% on average. Its competing phases and elements may have used any of our builds. Put on one zero, their energies agreed within 0.13 meV per atom in nine of ten, but about one magnetic run in fifty ended in another state."}, "notes": ["A learned potential took the relaxation's first steps, and DFT finished it. No distortion of lower symmetry was looked for, except any that an order of spins or orbitals brings, so the crystal may be unstable against one.", "The hull is built from a list of measured and predicted phases of these elements, in the same method. Most of those were relaxed by a learned potential and then loosely by DFT, which in a few left the potential's cell as it was.", "In our tests the cohesive energies of 22 transition metals missed by 0.4 eV per atom on average, and a compound carries its elements' errors in proportion.", "The states at the Fermi level are averaged over about 0.1 eV.", "Our list of phases has no other structure of this formula, so none was compared.", "r²SCAN puts the magnetic metals Cr, Fe and Co too low in energy beside many of their compounds, so one that has been made can seem unstable, most of all where that element is among its competing phases. In our tests, the formation energies of CoSb, Co₂P, Zr₂Co, HfCo₂, FeGe, FeSi and Cr₃Si lay about 0.1 to 0.2 eV per atom above measured ones, but those of Pt's alloys with Cr or Fe (CrPt₃, FePt, FePt₃ and Fe₃Pt) lay about as far below.", "r²SCAN can give a metal moments that are too large, or that the real one lacks, and can choose the wrong order."], "caution": "Some of these results are doubtful; see the notes after them.", "values": {"formation_energy_eV_per_atom": -0.324, "energy_above_hull_meV_per_atom": 100, "cohesive_energy_eV_per_atom": 4.17, "band_gap_eV": 0.0, "states_at_fermi_level_per_eV_per_atom": 0.49, "unenhanced_sommerfeld_coefficient_mJ_per_K2_per_mol_of_atoms": 1.16, "density_g_per_cm3": 5.94, "volume_Å3_per_atom": 16.77, "magnetic_order": "antiferromagnetic", "kind_of_order_is_decided_in_this_method": true, "net_moment_μB_per_formula_unit": 0.0, "dimensions_of_bonding": 3, "is_polar": false, "nearest_neighbours_Å": {"Co–Ge": 2.38, "Fe–Ge": 2.38, "Ca–Ge": 3.12}, "neighbours": {"Ca": "8 Ge at 3.12 Å, 4 Fe at 3.30 Å and 4 Co at 3.30 Å", "Fe": "4 Ge at 2.38 Å, 4 Co at 2.83 Å and 4 Ca at 3.30 Å", "Co": "4 Ge at 2.38 Å, 4 Fe at 2.83 Å and 4 Ca at 3.30 Å", "Ge": "2 Fe at 2.38 Å, 2 Co at 2.38 Å, 1 Ge at 2.66 Å and 4 Ca at 3.12 Å"}, "shortest_distances_of_other_pairs_Å": {"Ca–Ca": 4.0, "Fe–Fe": 4.0, "Co–Co": 4.0}, "lowest_mixture_of_other_formulas": [{"formula": "CaGe2", "space_group": "R-3m", "share_of_atoms": 0.6, "formation_energy_eV_per_atom": -0.56, "structure_is_from": "the Materials Project"}, {"formula": "FeCo", "space_group": "Pm-3m", "share_of_atoms": 0.4, "formation_energy_eV_per_atom": -0.219, "structure_is_from": "the Materials Project"}], "energy_above_that_mixture_meV_per_atom": 100}, "structure": {"cell": {"a": 3.997, "c": 10.498}, "sites": [["Ca", "2a", 0, 0, 0], ["Fe", "2c", 0, 0.5, 0.25], ["Co", "2d", 0, 0.5, 0.75], ["Ge", "4e", 0, 0, 0.3735]], "relaxed_in": "r²SCAN", "before_relaxation": {"source": "a calculated one from the Alexandria database", "space_group": "I-4m2", "cell": {"a": 4.022, "c": 10.212}, "sites": [["Ca", "2a", 0, 0, 0], ["Fe", "2c", 0, 0.5, 0.25], ["Co", "2d", 0, 0.5, 0.75], ["Ge", "4e", 0, 0, 0.3666]]}}, "notes_on_the_results": {"notes": ["The formation energy is relative to fcc Ca, ferromagnetic bcc Fe, ferromagnetic fcc Co (lower in r²SCAN than its usual form) and diamond Ge.", "Against the structure on which the magnetic orders were first compared, the lowest one's relaxation strains the crystal by up to 2.7% and shifts atoms by up to 0.05 Å."]}, "run_times": {"relaxation_and_ground_state": ["The learned potential PET-OMat, first guess at the structure, which DFT may not use (5 atoms): 8 s on 4 vCPUs (AMD EPYC).", "r²SCAN single point, 2 runs (5 atoms, spin-polarised): 79 s (128 k-points) and 2.2 min (512 k-points, light settings) on 4 vCPUs (AMD EPYC).", "r²SCAN relaxation (5 atoms, 512 k-points, spin-polarised, 6 steps): 31 s on 4 vCPUs (AMD EPYC).", "r²SCAN relaxation, 4 runs (spin-polarised): from 22 s (10 atoms, 256 k-points, 6 steps) to 61 s (20 atoms, 128 k-points, 7 steps) on 16 vCPUs (AMD EPYC), summing to 2.5 min.", "r²SCAN single point, 13 runs: from 8 s (5 atoms, 512 k-points, light settings) to 34 s (10 atoms, 256 k-points, spin-polarised, light settings) on 4 vCPUs (AMD EPYC), summing to 4.6 min.", "r²SCAN single point, 6 runs (spin-polarised): from 18 s (10 atoms, 288 k-points, light settings) to 53 s (20 atoms, 288 k-points) on 16 vCPUs (AMD EPYC), summing to 2.5 min.", "r²SCAN single point with band energies (10 atoms, 576 k-points, bands at 149 k-points, spin-polarised): 35 s on 16 vCPUs (AMD EPYC).", "Together these used 2.1 vCPU-hours."]}}